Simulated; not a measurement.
{"formula": "Li2CdSnSe4", "space_group": "Pna2_1", "property": "Mössbauer parameters", "of": {"nucleus": "119Sn"}, "method": {"name": "r²SCAN+rVV10", "program": "dft", "known_error": "In our tests its isomer shifts missed 27 measured ones by 0.12 mm/s on average, and its splittings were typically a quarter off, and too large for tin(II)."}, "notes": ["The parameters are for atoms at rest. Velocities are for the γ ray of 23.87 keV. The splitting has the sign of eQVzz, for the excited level's tabulated quadrupole moment Q of −132 mb (Stone, IAEA, INDC(NDS)-0833, 2021).", "The isomer shift is against CaSnO₃ or SnO₂, from the density at the nucleus by a straight line that is fitted to the measured shifts of 27 sites. How well it ranks similar crystals hasn't been tested.", "Spin–orbit coupling is left out, which can move the gradients at and beside Sn. In our tests it moved some heavy elements' by next to nothing, and Bi's in Bi₂Se₃ by over half.", "Where the asymmetry is near 1, the signs and Vzz's axis say little.", "The remaining notes are on the crystal's structure and ground state.", "The gap in r²SCAN+rVV10 is typically 20 to 30% too narrow, by our tests.", "With spin–orbit coupling a gap in r²SCAN+rVV10 is usually too narrow, so it needn't be nearer the real one than the gap without."], "caution": "The crystal's structure or ground state is in some doubt; see the notes after the results.", "structure": {"cell": {"a": 14.489, "b": 8.407, "c": 6.822}, "sites": [["Li", "4a", 0.0783, 0.2494, -0.0064], ["Li", "4a", 0.1643, 0.0037, 0.5], ["Cd", "4a", 0.1637, 0.4958, 0.5013], ["Sn", "4a", 0.0854, 0.7488, 1.0005], ["Se", "4a", 0.0776, 0.2414, 0.3676], ["Se", "4a", 0.086, 0.7586, 0.372], ["Se", "4a", 0.1636, 0.9978, 0.8719], ["Se", "4a", 0.1684, 0.4988, 0.8904]], "relaxed_in": "r²SCAN+rVV10", "starting_structure": "a measured one from the Crystallography Open Database"}, "values": {"sites": {"Sn": {"isomer_shift_mm_per_s": 1.51, "quadrupole_splitting_mm_per_s": -0.09, "Vzz_1e21_V_per_m2": 0.96, "asymmetry": 0.86, "Vzz_axis": "at 44° to its shortest bond (to Se)"}}}, "ground_state": {"method": "r²SCAN+rVV10", "program": "dft", "energy_above_hull_meV_per_atom": 0, "magnetic_order": "none"}, "notes_on_the_results": {"notes": ["By Löwdin's projections, Sn's valence shell holds 1.23 s and 2.03 p electrons, of which the p orbital along the axis of Vzz holds 0.68 electrons, and the two across it 0.68 each on average. These counts move charge from anions to cations, so they compare only between sites with like neighbours, and to about 0.03 electron. In our tests an imbalance of under 0.2 electron followed the gradient poorly. In a few test crystals an s electron was worth about +3.6 mm/s of shift, and a p electron −0.4.", "The remaining notes are on the crystal's structure and ground state.", "The ground state's band edges weren't searched for again with spin–orbit coupling, so its gap with that may be too wide."]}, "run_times": {"this_property": ["r²SCAN+rVV10 single point with electric field gradients (32 atoms, 48 k-points): 60 s on 16 vCPUs (Intel Xeon).", "r²SCAN+rVV10 single point (32 atoms, 48 k-points): 92 s on 16 vCPUs (Intel Xeon).", "Together these used 41 vCPU-minutes."]}}